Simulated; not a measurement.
{"material": "amorphous Si₀.₈Ga₀.₂O₁.₉ on 4H-SiC", "family": "amorphous insulators on GaN and silicon carbide", "design": {"channel": "4H-SiC", "host": "Si", "guest": "Ga", "share": 0.2, "nitrogen": 0}, "what": "one cell of amorphous Si₀.₈Ga₀.₂O₁.₉", "formula": "Ga8O76Si32", "method": "Quenched from the melt with the learned potential PET-MAD, which also gave the vibrations, and relaxed with its cell in r²SCAN (our DFT code). The gap with vibrations is from one snapshot, so its difference from the gap at rest is noisy. A gap is at Γ. It passes over one filled level for every 20 anions, and up to as many empty ones that are spread over fewer than ten atoms. The optical permittivity is from r²SCAN in VASP.", "check_against_measurements": {"summary": "Barriers for holes were compared with 18 photoemission values from three groups, mostly of simple oxides on GaN. A change of insulator within one group's values was 0.63 eV off, against 1.03 eV for predicting no change, but among the metal oxides alone it was hardly better than predicting no change. Barriers for electrons failed the same check (1.6 eV off, no better than no change), and oxynitrides, the interface's own dipole and the other properties are unchecked.", "properties": {"barrier for holes": {"bar": "missed, with an error in a change of 0.63 eV, where 0.5 was allowed and predicting no change gives 1.03", "least_change_taken_as_resolved": "0.65 eV"}}, "failed": {"barrier for electrons": "an error in a change of 1.63 eV, against a bar of 0.50 and 1.60 for predicting no change"}}, "known_limit": "Against 12 measured cases on GaN and SiC, ten of this method's conduction edges were within about 0.8 eV, as often high as low. MgO's was about 3 eV too low, and that of an oxide of Al and Ti 1.5 eV too high. So a change in the barrier for electrons between insulators was no better than predicting none.", "caveats": ["By our own rule, a cell is partly crystallised if its cations' strongest Bragg peak is over half a perfect crystal's. Glassy ones have 0.15 to 0.4 of it, and some lie between.", "The hybrid's gaps of these glasses can miss those of real films by about 2 eV either way. Silica's is 9.9 eV against a measured 8.9 (Afanas'ev and Stesmans, 2000), and MgO's barriers on GaN are 2.3 eV for holes and 0.1 for electrons, against a measured 1.2 and 2.8 (Supardan and colleagues, 2019)."], "quench_ps": 13.8, "partly_crystallised": false, "density_g_cm3": 2.592, "optical_permittivity_zz": 2.27, "gap_ev": {"r2scan": 5.325, "hse06": 6.563, "dielectric_dependent_pbe0": 9.406, "dielectric_dependent_pbe0_with_vibrations": 8.035}, "cations": {"Ga": {"anions_around": 4.25, "median_bond_angstrom": 1.82}, "Si": {"anions_around": 4.0, "median_bond_angstrom": 1.623}}, "largest_force_left_ev_angstrom": 0.031, "structure_from_learned_potential": {"lattice_angstrom": [[12.035, 0.0, 0.0], [0.0, 12.035, 0.0], [0.0, 0.0, 12.035]], "sites_fractional": [["Ga", 0.506, 0.3366, 0.2344], ["O", 0.3752, 0.0552, 0.1735], ["O", 0.8613, 0.5855, 0.4707], ["O", 0.763, 0.4554, 0.679], ["O", 0.6914, 0.6468, 0.5864], ["O", 0.5333, 0.8805, 0.9032], ["Si", 0.7901, 0.6952, 0.5111], ["Ga", 0.2236, 0.5854, 0.928], ["O", 0.256, 0.6709, 0.4391], ["Si", 0.7455, 0.0944, 0.4947], ["O", 0.2019, 0.7928, 0.763], ["O", 0.4395, 0.2605, 0.543], ["Si", 0.2279, 0.4428, 0.7274], ["Si", 0.3184, 0.1785, 0.2072], ["O", 0.4269, 0.0704, 0.9333], ["O", 0.7139, 0.5313, 0.9408], ["O", 0.801, 0.37, 0.0554], ["Si", 0.0115, 0.9025, 0.0376], ["O", 0.8281, 0.0592, 0.5958], ["O", 0.5885, 0.6558, 0.2423], ["Si", 0.1238, 0.7702, 0.2114], ["Ga", 0.8915, 0.4711, 0.7491], ["O", 0.9914, 0.0654, 0.2671], ["O", 0.08, 0.7532, 0.3346], ["Ga", 0.3665, 0.9916, 0.0417], ["Si", 0.2792, 0.6887, 0.7163], ["O", 0.9411, 0.0131, 0.0515], ["O", 0.7356, 0.7686, 0.4125], ["O", 0.9785, 0.5519, 0.6587], ["O", 0.2171, 0.4512, 0.8607], ["O", 0.2229, 0.9817, 0.3651], ["O", 0.7485, 0.2267, 0.7629], ["O", 0.8763, 0.187, 0.9348], ["O", 0.3205, 0.2027, 0.3444], ["Si", 0.412, 0.2728, 0.6791], ["Si", 0.6577, 0.5296, 0.6466], ["O", 0.0871, 0.8912, 0.1555], ["O", 0.0731, 0.566, 0.4577], ["O", 0.9416, 0.3095, 0.7329], ["Si", 0.4256, 0.1865, 0.4255], ["Si", 0.997, 0.661, 0.0331], ["O", 0.9145, 0.4546, 0.8914], ["Si", 0.8979, 0.0123, 0.3421], ["O", 0.3324, 0.1677, 0.7024], ["O", 0.4707, 0.6492, 0.4324], ["O", 0.9704, 0.3845, 0.5248], ["Si", 0.3212, 0.9693, 0.4546], ["Ga", 0.1348, 0.0444, 0.2622], ["O", 0.0146, 0.9502, 0.635], ["O", 0.1899, 0.1553, 0.1772], ["Ga", 0.4259, 0.7489, 0.9347], ["Si", 0.7002, 0.8888, 0.3615], ["Si", 0.313, 0.0347, 0.6978], ["Si", 0.4993, 0.9996, 0.8442], ["O", 0.944, 0.1003, 0.7664], ["Si", 0.6411, 0.6246, 0.8762], ["O", 0.5923, 0.8689, 0.2833], ["O", 0.5322, 0.2461, 0.3657], ["Si", 0.2036, 0.8905, 0.8566], ["Si", 0.8288, 0.4828, 0.9893], ["Si", 0.9549, 0.0697, 0.6376], ["O", 0.0784, 0.6669, 0.1418], ["Si", 0.3711, 0.7224, 0.4843], ["O", 0.2216, 0.0065, 0.7926], ["O", 0.7586, 0.1507, 0.0966], ["O", 0.3133, 0.6519, 0.0358], ["O", 0.5208, 0.4583, 0.325], ["O", 0.5284, 0.2713, 0.7462], ["O", 0.4536, 0.7863, 0.1274], ["O", 0.9573, 0.9306, 0.4339], ["O", 0.5838, 0.4516, 0.5632], ["O", 0.8744, 0.7808, 0.575], ["O", 0.3857, 0.2826, 0.1592], ["O", 0.0821, 0.6363, 0.9326], ["O", 0.3803, 0.8496, 0.4444], ["O", 0.6007, 0.0783, 0.809], ["Si", 0.0246, 0.3054, 0.6204], ["O", 0.536, 0.6521, 0.9546], ["O", 0.6733, 0.8035, 0.0918], ["Si", 0.627, 0.2107, 0.8191], ["Si", 0.9671, 0.5223, 0.5283], ["O", 0.3483, 0.3882, 0.6964], ["O", 0.6752, 0.2008, 0.5307], ["O", 0.4266, 0.9704, 0.7334], ["O", 0.8318, 0.1182, 0.3942], ["O", 0.9438, 0.7874, 0.024], ["O", 0.3092, 0.8706, 0.951], ["O", 0.6367, 0.2571, 0.9444], ["O", 0.6756, 0.9827, 0.4572], ["O", 0.0254, 0.1752, 0.5829], ["O", 0.8033, 0.934, 0.2849], ["O", 0.8968, 0.5768, 0.0605], ["O", 0.3396, 0.6592, 0.8338], ["O", 0.097, 0.908, 0.9339], ["Si", 0.9811, 0.8568, 0.5441], ["Si", 0.7061, 0.2731, 0.0626], ["O", 0.257, 0.7778, 0.2096], ["O", 0.3825, 0.6004, 0.238], ["O", 0.4267, 0.0561, 0.4503], ["O", 0.6264, 0.3137, 0.1575], ["Si", 0.8747, 0.2082, 0.8037], ["O", 0.7157, 0.7358, 0.8571], ["Si", 0.5839, 0.7777, 0.1834], ["Si", 0.4954, 0.5877, 0.3135], ["Si", 0.1244, 0.6882, 0.4439], ["Ga", 0.5947, 0.321, 0.496], ["O", 0.3643, 0.7244, 0.6197], ["O", 0.1399, 0.3599, 0.6641], ["O", 0.7588, 0.9853, 0.9448], ["O", 0.5954, 0.5704, 0.7595], ["Ga", 0.6905, 0.8512, 0.95], ["O", 0.2201, 0.5722, 0.6803], ["O", 0.0879, 0.7741, 0.5406], ["Si", 0.3496, 0.6986, 0.1557], ["Si", 0.8306, 0.0788, 0.0074], ["O", 0.2708, 0.9906, 0.579]]}, "structure_after_r2scan": {"lattice_angstrom": [[12.28, -0.028, -0.453], [-0.028, 11.412, 0.024], [-0.453, 0.024, 12.235]], "sites_fractional": [["Ga", 0.5119, 0.3206, 0.2316], ["O", 0.3685, 0.0569, 0.171], ["O", 0.8359, 0.5756, 0.4719], ["O", 0.7562, 0.4662, 0.6882], ["O", 0.6905, 0.6658, 0.5925], ["O", 0.5314, 0.8805, 0.9199], ["Si", 0.7824, 0.6993, 0.5112], ["Ga", 0.2285, 0.5724, 0.9237], ["O", 0.2461, 0.6403, 0.4491], ["Si", 0.7555, 0.1208, 0.4855], ["O", 0.2015, 0.8003, 0.7612], ["O", 0.4464, 0.2706, 0.5323], ["Si", 0.2303, 0.4374, 0.7224], ["Si", 0.3117, 0.1838, 0.205], ["O", 0.4343, 0.0831, 0.9351], ["O", 0.7127, 0.5211, 0.9334], ["O", 0.8013, 0.3735, 0.0691], ["Si", 0.028, 0.9085, 0.029], ["O", 0.8248, 0.0658, 0.5925], ["O", 0.5875, 0.6563, 0.2665], ["Si", 0.1382, 0.7654, 0.2099], ["Ga", 0.89, 0.4749, 0.7503], ["O", 0.9886, 0.0689, 0.265], ["O", 0.0929, 0.7514, 0.3276], ["Ga", 0.3703, 0.0041, 0.037], ["Si", 0.2759, 0.6917, 0.7188], ["O", 0.9564, 0.0203, 0.0483], ["O", 0.7271, 0.7825, 0.4161], ["O", 0.9708, 0.5528, 0.6565], ["O", 0.2319, 0.4344, 0.8541], ["O", 0.2136, 0.9856, 0.3634], ["O", 0.7454, 0.2278, 0.7643], ["O", 0.8758, 0.1939, 0.9369], ["O", 0.3187, 0.2071, 0.3394], ["Si", 0.4204, 0.2824, 0.6648], ["Si", 0.6526, 0.5428, 0.6493], ["O", 0.1036, 0.8943, 0.151], ["O", 0.045, 0.5672, 0.4533], ["O", 0.9393, 0.3084, 0.7313], ["Si", 0.4239, 0.1838, 0.4229], ["Si", 0.0098, 0.6539, 0.0242], ["O", 0.9022, 0.4339, 0.8905], ["Si", 0.9029, 0.0234, 0.3454], ["O", 0.3449, 0.1698, 0.6854], ["O", 0.459, 0.6365, 0.4403], ["O", 0.9577, 0.3764, 0.5261], ["Si", 0.3076, 0.9645, 0.4582], ["Ga", 0.128, 0.0467, 0.252], ["O", 0.0098, 0.9398, 0.648], ["O", 0.1845, 0.161, 0.1699], ["Ga", 0.4292, 0.7434, 0.9432], ["Si", 0.6987, 0.9076, 0.3575], ["Si", 0.3116, 0.0342, 0.6954], ["Si", 0.4969, 0.0009, 0.8513], ["O", 0.9333, 0.0917, 0.775], ["Si", 0.6353, 0.6213, 0.8762], ["O", 0.5917, 0.885, 0.2741], ["O", 0.5293, 0.2255, 0.3598], ["Si", 0.2073, 0.9015, 0.8547], ["Si", 0.8288, 0.4768, 0.986], ["Si", 0.9476, 0.0629, 0.6488], ["O", 0.0906, 0.6595, 0.136], ["Si", 0.3591, 0.7055, 0.4912], ["O", 0.2243, 0.0227, 0.7891], ["O", 0.7707, 0.1484, 0.1002], ["O", 0.3167, 0.638, 0.0362], ["O", 0.5386, 0.4436, 0.3399], ["O", 0.5329, 0.2825, 0.742], ["O", 0.4567, 0.7738, 0.1271], ["O", 0.9639, 0.9384, 0.4388], ["O", 0.5768, 0.466, 0.5633], ["O", 0.8844, 0.7738, 0.567], ["O", 0.3803, 0.2918, 0.1593], ["O", 0.0878, 0.6184, 0.9296], ["O", 0.3593, 0.8367, 0.4443], ["O", 0.5963, 0.0765, 0.8105], ["Si", 0.0184, 0.3012, 0.625], ["O", 0.536, 0.6381, 0.9538], ["O", 0.6721, 0.7884, 0.1035], ["Si", 0.6292, 0.2151, 0.818], ["Si", 0.9497, 0.5202, 0.5277], ["O", 0.3472, 0.3966, 0.6798], ["O", 0.6975, 0.2409, 0.5122], ["O", 0.4177, 0.9606, 0.7451], ["O", 0.847, 0.137, 0.3974], ["O", 0.9627, 0.7878, 0.0084], ["O", 0.3124, 0.876, 0.9511], ["O", 0.6432, 0.2587, 0.9437], ["O", 0.6748, 0.0129, 0.4411], ["O", 0.0237, 0.1641, 0.5966], ["O", 0.8027, 0.9448, 0.2893], ["O", 0.9051, 0.5764, 0.0484], ["O", 0.3374, 0.6587, 0.8375], ["O", 0.1084, 0.9226, 0.931], ["Si", 0.9877, 0.8547, 0.5442], ["Si", 0.7082, 0.2719, 0.0665], ["O", 0.2692, 0.7647, 0.213], ["O", 0.3928, 0.5785, 0.2378], ["O", 0.4147, 0.051, 0.4615], ["O", 0.6248, 0.3039, 0.1544], ["Si", 0.8717, 0.2102, 0.8067], ["O", 0.7092, 0.7383, 0.8677], ["Si", 0.5844, 0.7748, 0.1904], ["Si", 0.4981, 0.58, 0.3279], ["Si", 0.1202, 0.6805, 0.4417], ["Ga", 0.5918, 0.345, 0.4738], ["O", 0.3585, 0.7174, 0.6245], ["O", 0.1369, 0.3533, 0.6634], ["O", 0.7648, 0.981, 0.9534], ["O", 0.5874, 0.5799, 0.7545], ["Ga", 0.6882, 0.8483, 0.9673], ["O", 0.2079, 0.5741, 0.6837], ["O", 0.096, 0.7757, 0.5345], ["Si", 0.3551, 0.6834, 0.1563], ["Si", 0.8395, 0.0815, 0.0108], ["O", 0.2633, 0.981, 0.5801]]}, "run_times": ["r²SCAN and HSE06 on the channel's crystal in our DFT code (8 atoms): 8 s on 16 vCPUs (Intel Xeon).", "melt, quench and vibrations of the glass with PET-MAD, 6 runs (116 atoms): 928 to 2,333 s each on 4 vCPUs (AMD EPYC, Intel Xeon).", "r²SCAN relaxation of the glass in our DFT code, 6 runs (116 atoms): 116 to 770 s each on 16 vCPUs (AMD EPYC, Intel Xeon).", "levels of the glass in our DFT code, once with HSE06 and twice with dielectric-dependent PBE0, 6 runs (116 atoms): 387 to 1,150 s each on 16 vCPUs (AMD EPYC, Intel Xeon).", "melt and quench of the insulator on the channel with PET-MAD, 10 runs (296 atoms): 733 to 2,081 s each on 16 vCPUs (AMD EPYC, Intel Xeon).", "r²SCAN relaxation of the stack in our DFT code, 10 runs (392 atoms): 234 to 680 s each on 16 vCPUs (Intel Xeon)."]}